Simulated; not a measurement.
{"property": "binding of a point defect to a dislocation", "host": "Si", "host_structure": "diamond-cubic", "dislocation": "Frank partial of interstitial type", "burgers_vector": "1/3⟨111⟩, 3.14 Å long", "line": "⟨110⟩", "fault_plane": "{111}", "form": "5/7 ring, with every atom fourfold (rings as seen along the line)", "defect": "interstitial W", "series": ["Interstitials at the Frank partial of interstitial type in Si, by defect", "Interstitial W at the dislocations of Si, by dislocation", "Interstitial W at the Frank partial of interstitial type in diamond-cubic elements, by host"], "definition": "The defect's energy in the perfect crystal less that at its best place found at the core, each over the same cell without it, so that a positive value means attraction. The defect is defined by the atoms added and removed, and may take any shape. The main value has the Fermi level at the middle of each method's own gap, and on each side the charge that HSE06 makes stable there, among those found. The cores' own bands keep their filling.", "cell": "A periodic cell of 624 atoms, 15.4 Å long along the line, has two straight dislocations of opposite sign, joined by a ribbon of extrinsic stacking fault. Each lies 19 Å from the nearest other, and the cell was strained to cancel its mean stress, except along the line. One dislocation takes the defect.", "method": "Plane-wave PAW DFT in our DFT code, at 0 K, with no vibrations or spin–orbit coupling. Every run has a cutoff of 330 eV (the middle of its fade, and below the program's default for many elements) and Gaussian smearing of 0.01 eV. r²SCAN relaxed the structures, at its own lattice. The values in HSE06 and a dielectric-dependent r²SCAN hybrid (8.5% exact exchange, which is 1/ε∞ in r²SCAN) are single points on those. Each supercell's energy follows our DFT code's search for lower electronic states, magnetic ones included. The reference is a perfect supercell of 576 atoms with the same length along the line. Forces are under 0.02 eV/Å, at the k-point (¼, ¼, ¼). Charged cells have Kumagai and Oba's correction, with r²SCAN's static permittivity (a mean of 11.7), and the two cells are aligned by the potential at the atoms farthest from the cores. A charge counts only where our own test finds its carriers bound to the defect, and not spread through the cell or along a core. A carrier that only a hybrid's own relaxation would trap is missed.", "search": "At the core the learned potential PET-MAD made 96 relaxations, from unlike hollows and other places and from random leaps. At each charge of the main search another learned potential relaxed 76 starts. In 240 more in all, the interstitial had changed places with a near atom. DFT relaxed 28 structures: the lowest of those, and at other charges its own lowest. The perfect crystal was searched likewise, with 3 in DFT.", "known_errors": "This kind of calculation missed its small check against measurements. In Si, r²SCAN binds neutral O 44% and neutral B 90% more strongly than measured, and neutral Au 53% more weakly, though measurements average over sites. A weaker check of sites, mostly against images of nitride alloys, passed with 9 of 10: in eight cases in GaN, AlN and diamond (four from one experiment) r²SCAN puts the solute on the observed side of the core, as its size alone would, and in GaN it picks the dislocation that gathers more Al, but not the one that gathers more Mg. Binding energies in other hosts, and the charge levels, are unchecked. In 15 repeats, a cell with 1.8 times the atoms changed r²SCAN's binding by 0.025 eV (3%) on average, and by up to 0.08 eV (20%) for a charged dopant in GaAs. In 5, a longer line changed it by 0.016 eV (1%) on average. In 29 random cases, two searches from different seeds, one twice as wide and neither with exchanges of atoms, gave main values within 0.05 eV in 25. For a vacancy and an interstitial in SiC they differed by 0.6 and 0.7 eV (19 and 66%). In 6 cases the energy at some charge differed by over 0.1 eV, so the other charges and the levels are less sure. On 67 bindings in 14 semiconductors, r²SCAN in VASP differed by 0.024 eV (2%) on average, and at most by 0.18 eV (43%), for Cu in InP. That leaves out five in which VASP ended in another spin state, and those in which it gave no value. In 58 tests of r²SCAN, PBEsol and RPBE on small cells, these settings gave forces within 0.5% of those at 600 eV with the default cores.", "charge": {"at_the_core": 0, "in_the_perfect_crystal": 0}, "binding_energy_eV": {"r²SCAN": 1.22, "HSE06": 1.42, "dielectric-dependent r²SCAN hybrid": 1.28}, "agreement": "All find attraction. They span 0.20 eV, or 15% of their mean size.", "by_charge": {"+2": {"r²SCAN at the core": "7 Si at 2.47–2.78 Å, 0.0 μB, but not stable while the clean core is neutral, so the core itself may hold these carriers", "r²SCAN in the perfect crystal": "10 Si at 2.44–2.82 Å, 0.0 μB, and metastable, as freeing carriers to a band gains 0.16 eV"}, "+1": {"r²SCAN at the core": "6 Si at 2.38–2.82 Å, 1.0 μB, and metastable, as freeing carriers to a band gains 0.17 eV", "r²SCAN in the perfect crystal": "10 Si at 2.44–2.79 Å, 1.0 μB"}, "0": {"r²SCAN at the core": "7 Si at 2.31–2.84 Å, 0.0 μB", "r²SCAN in the perfect crystal": "10 Si at 2.44–2.75 Å, 0.0 μB", "binding_eV": {"r²SCAN": 1.22, "HSE06": 1.42}}, "−1": {"r²SCAN at the core": "7 Si at 2.34–2.84 Å, 1.0 μB, but not stable while the clean core is neutral, so the core itself may hold these carriers", "r²SCAN in the perfect crystal": "not calculated"}, "−2": {"r²SCAN at the core": "leaves electrons in a band", "r²SCAN in the perfect crystal": "not calculated"}}, "charge_levels": {"about": "Transitions between the charges that count, in eV above the perfect crystal's valence edge, so with no shallow, hydrogen-like ones. HSE06 has only the charges that r²SCAN makes stable in or near its gap, at the core or in the crystal. The core's are given only within the window in which the clean core stays neutral, as judged by the clean array's bands and by opening a bond to trap two carriers.", "r²SCAN": {"crystal's_gap": 0.77, "in_the_perfect_crystal": {"+1/0": 0.12}, "window": [0.16, 0.42], "at_the_core": "none found", "binding_eV_with_the_Fermi_level_at_the_window's_ends": [1.22, 1.22]}, "HSE06": {"crystal's_gap": 1.15, "in_the_perfect_crystal": {"+1/0": 0.37}, "window": [0.19, 0.8], "at_the_core": "none found", "binding_eV_with_the_Fermi_level_at_the_window's_ends": [1.24, 1.42]}}, "by_place": {"about": "r²SCAN's binding at each unlike place that it relaxed, with the charge +1 there and in the perfect crystal. It leaves out 2 where the defect didn't hold that charge or the other dislocation changed, which may be lower.", "columns": ["x from the core's middle (Å)", "y", "the clean site's volume (% over the crystal's)", "nearest atoms", "binding (eV)"], "rows": [[-1.5, 0.7, 1.7, "6 Si at 2.38–2.82 Å", 0.93], [-1.9, 0.9, 3.0, "7 Si at 2.44–2.81 Å", 0.91], [-1.2, -2.0, 3.8, "8 Si at 2.37–2.73 Å", 0.9], [-0.6, -0.2, 0.7, "7 Si at 2.31–2.69 Å", 0.83], [-4.0, 0.6, 5.3, "9 Si at 2.38–2.84 Å", 0.39], [-1.9, 4.3, 1.9, "9 Si at 2.38–2.89 Å", 0.27]]}, "structures_in_r²SCAN": {"about": "Of the main states. Atoms are given in Å from the guest, with z along the line, and at the core y normal to {111}. The crystal's nearest neighbours are 2.36 Å apart. An interstitial's clean site is the six nearest atoms of the clean cell. A Löwdin charge depends on its basis, and suits only a comparison of the two places.", "clean_core": {"period_ang": 3.85, "in_7.70_ang_of_line": {"rings_of_3_4_5_or_7_atoms": {"5": 4, "7": 6}, "atoms_without_their_four_usual_neighbours": {}}, "shortest_and_longest_bonds_ang": {"Si–Si": [2.26, 2.54]}, "least_and_greatest_bond_angle_deg": [86, 133]}, "at_the_core": {"ang_from_the_core's_middle": 0.9, "side": "away from the extra half-plane (stretched)", "clean_site's_Voronoi_volume_percent_over_the_crystal's": 1.5, "electron's_potential_energy_at_the_clean_site_over_the_far_atoms'_eV": -0.1, "nearest_atoms": "7 Si at 2.31–2.84 Å", "host_atoms_that_moved_over_0.3_bonds": 3, "Lowdin_charge_e": 0.16, "moment_added_to_the_cell_muB": 0.0, "atoms": ["W 0.00 0.00 0.00", "Si -2.17 -0.55 0.59", "Si -0.85 -1.78 -1.41", "Si 1.60 1.29 -1.28", "Si 1.63 1.07 1.69", "Si -0.55 0.67 -2.53", "Si 2.17 -1.83 0.12", "Si -1.50 2.39 0.27", "Si -0.80 -1.32 2.48", "Si 1.11 -0.25 3.55", "Si -2.06 -1.04 -3.26", "Si 0.28 4.02 0.28", "Si 1.52 3.55 -1.64", "Si 3.75 0.69 -1.84", "Si 1.48 3.35 2.15"]}, "in_the_perfect_crystal": {"nearest_atoms": "10 Si at 2.44–2.75 Å", "host_atoms_that_moved_over_0.3_bonds": 0, "Lowdin_charge_e": 0.04, "moment_added_to_the_cell_muB": 0.0, "relaxation_volume_from_the_cell's_pressure_ang3": 2.5, "atoms": ["W 0.00 0.00 0.00", "Si 1.15 -0.81 1.99", "Si -2.30 -0.81 0.00", "Si 0.00 2.44 0.00", "Si 1.15 -0.81 -1.99", "Si 2.24 -1.59 0.00", "Si -1.12 -1.59 1.94", "Si -2.24 1.59 0.00", "Si 1.12 1.59 1.94", "Si -1.12 -1.59 -1.94", "Si 1.12 1.59 -1.94"]}}, "run_times": ["r²SCAN relaxation of the host alone in the dipole's cell, with a search for lower electronic states, in our DFT code (624 atoms): 403 s on 32 vCPUs (AMD EPYC).", "a search of a defect's sites and shapes, with the learned potential PET-MAD, 2 runs (576 to 624 atoms): 230 to 638 s each on 16 vCPUs (AMD EPYC, Intel Xeon).", "r²SCAN relaxation of the defect in the dipole's cell, with a search for lower electronic states, in our DFT code, 17 runs (625 atoms): 1,282 to 2,832 s each on 32 vCPUs (AMD EPYC).", "relaxations with a learned potential, and not DFT, 16 runs (577 to 625 atoms): 4 to 27 s each on one shared H100.", "r²SCAN relaxation of the defect in the dipole's cell, with a search for lower electronic states, in our DFT code, 11 runs (625 atoms): 52 to 152 s each on one H100.", "r²SCAN relaxation of the host after the guest has left, in the dipole's cell, with a search for lower electronic states, in our DFT code, 5 runs (624 atoms): 30 to 39 s each on one H100.", "HSE06 single point of the defect in the dipole's cell, with a search for lower electronic states, in our DFT code, 3 runs (625 atoms): 71 to 80 s each on one H100.", "HSE06 single point of the host alone in the dipole's cell, with a search for lower electronic states, in our DFT code (624 atoms): 51 s on one H200.", "r²SCAN relaxation of carriers that the clean core traps, in the dipole's cell, with a search for lower electronic states, in our DFT code, 2 runs (624 atoms): 420 to 443 s each on 32 vCPUs (AMD EPYC).", "dielectric-dependent r²SCAN hybrid single point of the defect in the dipole's cell, with a search for lower electronic states, in our DFT code (625 atoms): 95 s on one H100.", "dielectric-dependent r²SCAN hybrid single point of the host alone in the dipole's cell, with a search for lower electronic states, in our DFT code (624 atoms): 70 s on one H100.", "r²SCAN relaxation of the host alone in the perfect supercell, with a search for lower electronic states, in our DFT code (576 atoms): 321 s on 32 vCPUs (AMD EPYC).", "r²SCAN relaxation of the defect in the perfect supercell, with a search for lower electronic states, in our DFT code, 3 runs (577 atoms): 751 to 1,953 s each on 32 vCPUs (AMD EPYC).", "HSE06 single point of the defect in the perfect supercell, with a search for lower electronic states, in our DFT code, 2 runs (577 atoms): 79 to 451 s each on one H200.", "HSE06 single point of the host alone in the perfect supercell, with a search for lower electronic states, in our DFT code (576 atoms): 47 s on one H100.", "HSE06 single point of the defect in the perfect supercell, with a search for lower electronic states, in our DFT code (577 atoms): 56 s on one H100.", "dielectric-dependent r²SCAN hybrid single point of the defect in the perfect supercell, with a search for lower electronic states, in our DFT code (577 atoms): 71 s on one H200.", "dielectric-dependent r²SCAN hybrid single point of the host alone in the perfect supercell, with a search for lower electronic states, in our DFT code (576 atoms): 56 s on one H200."]}